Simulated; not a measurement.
{"material": "amorphous SiO₂/largely crystalline HfO₂ with an oxide layer of 50% Be and 50% Mg, at 10.9×10¹⁴ cations/cm²", "family": "thinner and thicker dipole layers between amorphous silica and largely crystalline hafnia", "design": {"dopant": "Be", "codopant": "Mg", "share": 50, "cations": 12}, "added_cations_1e14_per_cm2": {"Be": 5.44, "Mg": 5.44}, "method": "Learned potentials made this structure. NEP89 quenched the two films, and PET-MAD relaxed them, and then, with every mass set to 25 u, melted the middle of the stack at 5000 K, held it at 3200 K for 4.5 ps, cooled it to 1400 K in 9 ps and then to 100 K, and relaxed it. r²SCAN at 500 eV (PAW, Γ point, dipole correction) then relaxed it for up to 12 steps, towards 0.12 eV/Å. Atoms tagged 0 stayed where the potentials put them, and those tagged 2 moved as one body. The undoped stacks' and crystalline oxides' values were calculated beforehand in the DFT code, with the same PAW files. A threshold shift is the vacuum step of a blank, which is the same stack with a layer of HfO₂, less this stack's. The blank's layer has as many cations as this one. What HSE06 adds to the blank is taken from a blank with eight. No cell was tested for whether bonds still join the silica to the hafnia.", "check_against_measurements": "At this dose the method failed its check. With La, Al and Y, mean shifts from the blank were 0.37 V off, where predicting no shift gives 0.29, though the three came out in the measured order. From the stack with no layer, which wasn't the check's zero, they were 0.20 V off. The measured values were interpolated or scaled from other doses, and the other elements and quantities are unchecked at this one. No measured shift was compared for Be. Measured with Mg alone, in other stacks: −0.2 V (Ritzenthaler et al., ICICDT 2015) and −0.5 V (Sato et al., VLSI Symposium 2008), both at unknown doses.", "limits": "There is no silicon channel, gate metal or fixed charge, and the layer was put at the interface by hand. The potentials have no explicit long-range electrostatics. PET-MAD's energies favour large dipoles more than r²SCAN's do, so it probably exaggerates differences between layers. The slab's free faces can set its gap. The melt's height is fixed by an assumed volume for each oxide, which the added thickness mostly repeats.", "note": "This is one small glass. Its step scatters from glass to glass by 0.6 to 1.2 V, depending on the layer, so only the mean of many is a prediction. A state's shares are as the DFT code divides it among the atoms, and another division would give other shares.", "zero_of_the_shifts": "The blank only adds HfO₂ to HfO₂, which should shift nothing, yet its vacuum step lies 0.41 ± 0.05 V from that of the stack with no layer, for an unknown cause. So the zero of these shifts is unsure by about that much, and those from the blank were mostly more negative than the measured ones. This layer's mean shift is negative from the blank and positive from the stack with no layer, so the calculation doesn't show which way it moves a threshold.", "threshold_shift_of_all_cells_V": {"mean": -0.399, "standard_error": 0.084, "cells": 128, "mean_from_the_stack_with_no_layer": 0.011}, "r2SCAN": {"vacuum_step_hafnia_less_silica_eV": -2.062, "slab_gap_eV": 3.359, "highest_filled_state_shares": {"O": 0.94, "Si": 0.03, "Hf": 0.0, "Mg": 0.01, "Be": 0.03}, "lowest_empty_state_shares": {"O": 0.38, "Si": 0.0, "Hf": 0.61, "Mg": 0.0, "Be": 0.0}, "threshold_shift_V": 1.005, "largest_force_left_eV_per_angstrom": 0.06, "dopants": {"Be": {"effective_coordination_number": 3.03, "oxygen_bond_angstrom": 1.559, "share_of_its_oxygens_on_Si": 0.35, "share_of_its_oxygens_on_Hf": 0.53}, "Mg": {"effective_coordination_number": 4.33, "oxygen_bond_angstrom": 2.048, "share_of_its_oxygens_on_Si": 0.42, "share_of_its_oxygens_on_Hf": 0.62}}, "Si_O_Si_bridges": 40, "oxygens_on_one_Si": 16, "O_O_bonds": 0}, "structure_from_the_learned_potentials": {"cell_angstrom": [10.5, 10.5, 28.0], "elements": "O Si O O Si O O O Si O O O Si Si O O Si O O Si Si Si O O O O O O O Si Si O O Si O Si Si O Si O O O O O O O Si O O Si O Si O Si O Si O O O Si O O O Si O O Si Si O O O O O O Hf O O Hf O Hf O Hf O O Hf O O O O O O Hf O O Hf Hf O O Hf O Hf O O O O O O Hf Hf Hf O Hf O Hf Hf O Hf O O O O Hf O O O Hf Hf O O Hf O O O Hf O O Hf O O O Hf O O O O O Mg O Be O Be O Be Mg O Mg Be Mg O Mg O O Be O Mg Be O O", "tags": "111010011110011110000000011011011100110100001000111110100110100100001011222122221211212122112121111122112111112221121122112212211222121112221221111111111111111111111111", "positions_angstrom": [[8.179, 8.524, 12.79], [2.025, 0.337, 15.917], [5.896, 6.045, 9.005], [5.727, 4.44, 7.166], [1.905, 8.53, 11.413], [9.86, 3.636, 5.766], [4.069, 10.345, 7.505], [9.056, 0.438, 12.475], [1.584, 3.15, 13.212], [6.879, 3.818, 9.493], [8.344, 7.075, 14.717], [3.89, 1.062, 5.162], [5.192, 7.603, 5.95], [6.006, 0.93, 10.908], [0.578, 5.395, 10.042], [3.132, 5.868, 9.071], [1.58, 6.354, 9.192], [2.062, 2.992, 5.515], [9.553, 6.292, 5.924], [6.739, 4.906, 8.324], [4.602, 10.347, 5.96], [10.162, 10.208, 6.392], [0.714, 2.523, 7.702], [4.682, 3.587, 5.078], [3.867, 2.398, 7.421], [8.686, 2.296, 15.764], [2.144, 2.004, 12.154], [0.279, 1.008, 5.595], [8.852, 2.132, 9.063], [8.339, 8.501, 9.239], [3.622, 2.554, 5.801], [2.232, 10.09, 11.155], [6.844, 10.081, 11.186], [9.572, 3.219, 14.722], [6.201, 0.14, 6.127], [4.479, 6.776, 8.794], [8.374, 9.701, 11.679], [0.602, 1.46, 10.13], [4.22, 1.172, 8.447], [3.119, 1.426, 9.608], [7.399, 4.626, 5.19], [4.439, 8.884, 5.252], [8.222, 4.952, 7.637], [5.248, 6.187, 5.156], [5.579, 1.122, 9.354], [1.017, 6.368, 7.632], [5.783, 4.693, 5.574], [9.318, 7.638, 8.26], [9.472, 6.138, 12.195], [10.251, 4.963, 11.372], [7.384, 7.644, 10.203], [2.059, 1.136, 10.769], [0.301, 2.324, 13.981], [8.778, 4.847, 6.091], [8.389, 3.406, 13.6], [7.301, 9.563, 6.63], [8.658, 9.953, 5.851], [0.839, 4.305, 12.353], [3.492, 1.23, 15.87], [10.303, 7.266, 7.016], [7.169, 2.091, 11.252], [10.142, 0.188, 7.946], [4.367, 7.405, 7.321], [8.057, 2.985, 10.173], [7.586, 9.566, 8.232], [0.325, 8.695, 6.362], [10.347, 1.604, 8.714], [0.586, 2.57, 6.087], [9.101, 3.917, 10.936], [6.732, 8.081, 6.227], [9.216, 9.372, 10.328], [4.618, 7.963, 9.858], [8.888, 9.454, 20.907], [5.388, 6.731, 21.107], [1.889, 8.205, 22.492], [8.295, 9.986, 16.833], [3.63, 1.809, 22.916], [0.135, 0.369, 21.386], [5.381, 4.202, 20.91], [0.135, 5.618, 21.393], [0.367, 0.114, 19.162], [5.39, 8.204, 22.497], [3.88, 8.26, 18.797], [10.232, 4.561, 15.251], [7.136, 0.367, 21.394], [3.632, 5.487, 19.302], [7.134, 1.807, 22.921], [10.457, 5.356, 19.231], [0.138, 9.5, 22.86], [1.886, 6.73, 21.104], [4.383, 9.427, 14.479], [9.006, 9.755, 18.751], [1.885, 1.481, 21.1], [6.037, 2.608, 17.88], [8.882, 2.954, 22.497], [4.267, 1.465, 17.725], [3.476, 0.293, 19.162], [4.151, 6.903, 14.493], [5.279, 4.503, 18.642], [2.306, 9.508, 16.85], [1.882, 2.953, 22.494], [7.141, 9.5, 22.87], [0.741, 2.856, 18.664], [1.963, 5.171, 16.742], [3.638, 7.061, 22.916], [5.977, 2.535, 14.205], [3.567, 3.221, 18.323], [8.818, 6.54, 18.68], [6.835, 6.081, 15.791], [10.109, 7.438, 13.72], [0.135, 1.806, 22.917], [3.636, 5.618, 21.391], [8.887, 6.731, 21.106], [4.867, 0.824, 14.085], [1.903, 4.446, 18.595], [8.885, 1.484, 21.104], [2.137, 9.161, 18.775], [5.233, 5.217, 16.769], [3.64, 9.503, 22.868], [0.139, 7.058, 22.921], [10.182, 8.106, 18.541], [7.528, 1.378, 17.073], [5.393, 9.452, 20.911], [5.386, 1.48, 21.107], [6.801, 0.166, 14.387], [8.889, 8.204, 22.494], [7.135, 5.616, 21.395], [5.645, 0.029, 17.3], [6.597, 5.225, 14.046], [3.635, 0.367, 21.39], [7.126, 4.249, 22.871], [1.892, 9.452, 20.907], [9.846, 9.231, 14.706], [5.382, 2.955, 22.496], [7.136, 0.13, 19.326], [9.031, 1.605, 18.312], [5.707, 9.136, 18.792], [8.877, 4.204, 20.913], [7.14, 7.057, 22.922], [1.883, 4.202, 20.91], [7.898, 9.095, 14.99], [0.128, 4.249, 22.867], [3.631, 4.252, 22.868], [7.447, 8.112, 18.745], [7.084, 5.397, 19.305], [1.143, 6.811, 14.78], [7.69, 1.608, 13.25], [4.903, 0.986, 12.086], [4.943, 8.144, 15.023], [6.24, 8.015, 15.867], [0.903, 5.477, 15.625], [8.334, 5.706, 17.023], [5.87, 7.732, 10.717], [0.198, 0.089, 13.486], [5.658, 7.168, 12.15], [7.444, 6.588, 12.58], [4.337, 7.19, 12.857], [2.555, 8.355, 14.327], [2.683, 3.772, 14.172], [9.469, 3.334, 19.245], [2.989, 7.822, 12.381], [1.568, 7.772, 10.015], [0.308, 1.476, 18.073], [0.616, 8.65, 12.438], [3.541, 5.143, 15.352], [6.871, 3.752, 13.965], [0.917, 1.172, 16.676], [1.867, 10.324, 14.411]]}, "structure_after_r2SCAN": {"cell_angstrom": [10.5, 10.5, 28.0], "elements": "O Si O O Si O O O Si O O O Si Si O O Si O O Si Si Si O O O O O O O Si Si O O Si O Si Si O Si O O O O O O O Si O O Si O Si O Si O Si O O O Si O O O Si O O Si Si O O O O O O Hf O O Hf O Hf O Hf O O Hf O O O O O O Hf O O Hf Hf O O Hf O Hf O O O O O O Hf Hf Hf O Hf O Hf Hf O Hf O O O O Hf O O O Hf Hf O O Hf O O O Hf O O Hf O O O Hf O O O O O Mg O Be O Be O Be Mg O Mg Be Mg O Mg O O Be O Mg Be O O", "tags": "111010011110011110000000011011011100110100001000111110100110100100001011222122221211212122112121111122112111112221121122112212211222121112221221111111111111111111111111", "positions_angstrom": [[8.3, 8.541, 12.724], [2.295, 0.29, 15.758], [5.922, 6.077, 8.985], [5.727, 4.44, 7.166], [2.032, 8.491, 11.351], [9.86, 3.636, 5.766], [4.069, 10.345, 7.505], [9.224, 0.436, 12.415], [1.732, 3.114, 13.135], [6.886, 3.846, 9.517], [8.571, 7.061, 14.615], [3.89, 1.062, 5.162], [5.192, 7.603, 5.95], [6.086, 0.931, 10.862], [0.656, 5.31, 9.977], [3.175, 5.816, 9.039], [1.627, 6.308, 9.154], [2.062, 2.992, 5.515], [9.553, 6.292, 5.924], [6.739, 4.906, 8.324], [4.602, 10.347, 5.96], [10.162, 10.208, 6.392], [0.714, 2.523, 7.702], [4.682, 3.587, 5.078], [3.867, 2.398, 7.421], [8.916, 2.315, 15.721], [2.239, 1.944, 12.099], [0.279, 1.008, 5.595], [8.851, 2.142, 9.027], [8.365, 8.513, 9.222], [3.622, 2.554, 5.801], [2.315, 10.052, 11.056], [6.97, 10.114, 11.139], [9.791, 3.203, 14.652], [6.201, 0.14, 6.127], [4.479, 6.776, 8.794], [8.497, 9.725, 11.626], [0.61, 1.433, 10.125], [4.22, 1.172, 8.447], [3.125, 1.449, 9.578], [7.399, 4.626, 5.19], [4.439, 8.884, 5.252], [8.222, 4.952, 7.637], [5.248, 6.187, 5.156], [5.602, 1.132, 9.33], [1.017, 6.368, 7.632], [5.783, 4.693, 5.574], [9.318, 7.638, 8.26], [9.626, 6.131, 12.121], [10.348, 4.914, 11.317], [7.438, 7.64, 10.203], [2.085, 1.101, 10.721], [0.486, 2.274, 13.928], [8.778, 4.847, 6.091], [8.598, 3.403, 13.549], [7.301, 9.563, 6.63], [8.658, 9.953, 5.851], [0.94, 4.248, 12.287], [3.751, 1.194, 15.739], [10.303, 7.266, 7.016], [7.239, 2.098, 11.23], [10.142, 0.188, 7.946], [4.367, 7.405, 7.321], [8.087, 3.007, 10.144], [7.586, 9.566, 8.232], [0.325, 8.695, 6.362], [10.347, 1.604, 8.714], [0.586, 2.57, 6.087], [9.149, 3.918, 10.9], [6.732, 8.081, 6.227], [9.297, 9.364, 10.27], [4.626, 7.962, 9.86], [9.306, 9.342, 20.698], [5.807, 6.619, 20.897], [2.307, 8.094, 22.283], [8.605, 9.909, 16.69], [4.048, 1.698, 22.707], [0.553, 0.257, 21.177], [5.8, 4.09, 20.7], [0.553, 5.506, 21.184], [0.784, 0.018, 18.975], [5.809, 8.093, 22.287], [4.272, 8.185, 18.552], [10.505, 4.532, 15.146], [7.554, 0.255, 21.184], [4.028, 5.399, 19.108], [7.552, 1.695, 22.712], [10.861, 5.276, 19.027], [0.557, 9.389, 22.65], [2.304, 6.619, 20.895], [4.647, 9.38, 14.41], [9.42, 9.662, 18.545], [2.303, 1.37, 20.891], [6.366, 2.506, 17.786], [9.301, 2.842, 22.288], [4.586, 1.376, 17.576], [3.849, 0.191, 18.987], [4.348, 6.875, 14.434], [5.67, 4.392, 18.467], [2.623, 9.45, 16.665], [2.301, 2.841, 22.284], [7.56, 9.389, 22.66], [1.129, 2.763, 18.495], [2.297, 5.097, 16.568], [4.056, 6.949, 22.707], [6.167, 2.534, 14.092], [3.93, 3.137, 18.149], [9.219, 6.46, 18.471], [7.126, 6.039, 15.656], [10.328, 7.38, 13.649], [0.553, 1.694, 22.708], [4.054, 5.506, 21.182], [9.306, 6.62, 20.896], [5.093, 0.787, 14.01], [2.29, 4.355, 18.407], [9.303, 1.372, 20.894], [2.497, 9.031, 18.58], [5.568, 5.104, 16.611], [4.059, 9.391, 22.658], [0.558, 6.947, 22.711], [10.616, 8.025, 18.33], [7.843, 1.282, 17.009], [5.812, 9.34, 20.702], [5.804, 1.368, 20.898], [7.033, 0.175, 14.312], [9.308, 8.093, 22.284], [7.554, 5.505, 21.185], [5.982, -0.021, 17.113], [6.801, 5.225, 13.914], [4.054, 0.256, 21.181], [7.544, 4.137, 22.661], [2.31, 9.34, 20.697], [10.059, 9.185, 14.604], [5.801, 2.843, 22.286], [7.526, 0.042, 19.103], [9.426, 1.493, 18.174], [6.103, 9.033, 18.543], [9.295, 4.092, 20.703], [7.558, 6.945, 22.712], [2.301, 4.09, 20.701], [8.106, 9.067, 14.86], [0.546, 4.137, 22.657], [4.05, 4.14, 22.658], [7.863, 8.024, 18.569], [7.5, 5.281, 19.105], [1.377, 6.789, 14.697], [7.887, 1.616, 13.181], [4.984, 0.948, 12.034], [5.168, 8.089, 14.97], [6.468, 7.963, 15.833], [1.213, 5.415, 15.476], [8.678, 5.648, 16.837], [5.91, 7.696, 10.664], [0.396, 0.048, 13.384], [5.768, 7.127, 12.087], [7.606, 6.639, 12.37], [4.468, 7.168, 12.808], [2.779, 8.32, 14.299], [2.861, 3.755, 14.043], [9.851, 3.287, 18.994], [3.115, 7.8, 12.338], [1.644, 7.713, 9.982], [0.655, 1.39, 17.926], [0.732, 8.624, 12.35], [3.854, 5.056, 15.199], [7.068, 3.749, 13.85], [1.166, 1.09, 16.505], [2.108, 10.283, 14.257]]}, "run_times": ["melt and quench of 2 cells with the learned potential PET-MAD, 64 runs (168 atoms): 2,767 to 6,503 s each on 4 vCPUs (AMD EPYC, Intel Xeon).", "r²SCAN relaxation, 128 runs (168 atoms): 121 to 727 s each on 16 vCPUs (AMD EPYC, Intel Xeon).", "HSE06 single point, 4 runs (168 atoms): 395 to 955 s each on 16 vCPUs (AMD EPYC, Intel Xeon)."]}